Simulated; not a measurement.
{"formula": "Sb(SeO3)2", "space_group": "R3", "property": "one free layer's structure and bands, and the energy to peel it off the crystal", "method": {"name": "r²SCAN+rVV10", "program": "dft", "known_error": "In our tests its exfoliation energies lay within the wide scatter of measurements for three crystals and 35% under the one measurement for a fourth, and of gapless layers only graphene has been compared, whose work function it put 0.3 eV too low."}, "notes": ["The layer's values leave out spin–orbit coupling.", "The shortest contact between the crystal's layers is Se–O.", "The layer was relaxed with about 14 Å of vacuum between its images, keeping its symmetry, and wasn't tested for distortions or unstable vibrations. Its cell is converged to about 0.3% by its stress, with any steps made between relaxations in fixed cells.", "The space group and the ground state are the bulk crystal's, as are the sizes of the errors in the later notes, though their warnings about the method hold for the layer too."], "values": {"exfoliation_energy_meV_per_Å2": 17.8, "exfoliation_energy_meV_per_atom": 42, "layer_band_gap_eV": 0.0, "layer_states_at_fermi_level_per_eV_per_atom": 0.23, "layer_work_function_eV": 4.14, "layer_magnetic_order": "none", "layer_thickness_between_outermost_nuclei_Å": 4.05, "layer_strain_when_freed_percent": -0.4, "layer_spacing_in_the_crystal_Å": 6.24, "shortest_contact_between_layers_Å": 3.35}, "structure": {"free_layer": {"layer_group_in_its_standard_setting": "p312", "cell": {"a": 4.962, "b": 4.962, "gamma": 120.0}, "columns": ["element", "x", "y", "height_Å"], "atoms": [["Sb", 0.0, 0.0, 0.0], ["Se", 0.3333, 0.6667, -2.027], ["Se", 0.3333, 0.6667, 2.027], ["O", 0.0273, 0.68, -1.317], ["O", 0.3201, 0.3474, -1.317], ["O", 0.6526, 0.9727, -1.317], ["O", 0.0273, 0.3474, 1.317], ["O", 0.3201, 0.9727, 1.317], ["O", 0.6526, 0.68, 1.317]], "relaxed_in": "r²SCAN+rVV10"}, "bulk_crystal": {"cell": {"a": 4.98, "c": 18.724}, "sites": [["Sb", "3a", 0, 0, 0], ["Se", "3a", 0, 0, 0.2253], ["Se", "3a", 0, 0, 0.4419], ["O", "9b", 0.028, 0.6807, 0.9302], ["O", "9b", 0.0287, 0.3475, 0.0701]], "relaxed_in": "r²SCAN+rVV10", "starting_structure": "a calculated one from the Alexandria database"}}, "ground_state": {"method": "r²SCAN+rVV10", "program": "dft", "energy_above_hull_meV_per_atom": 127, "magnetic_order": "none"}, "run_times": {"this_property": ["r²SCAN+rVV10 single point, 2 runs (9 atoms, 11×11×11 k-mesh): 15 to 28 s each on 16 vCPUs (AMD EPYC).", "r²SCAN+rVV10 single point, 2 runs (9 atoms, 121 k-points, cell with vacuum): 11 to 18 s each on 4 vCPUs (AMD EPYC).", "r²SCAN+rVV10 relaxation in a fixed cell, 3 runs (9 atoms, 121 k-points, cell with vacuum, 5 steps): 9 to 10 s each on 16 vCPUs (AMD EPYC), summing to 29 s.", "r²SCAN+rVV10 single point with band energies (9 atoms, 121 k-points, bands at 87 k-points, cell with vacuum): 15 s on 16 vCPUs (AMD EPYC).", "Together these used 25 vCPU-minutes."]}}